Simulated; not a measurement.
{"material": "amorphous SiO₂/largely crystalline HfO₂ with an oxide layer of V, at 10.9×10¹⁴ cations/cm²", "family": "thinner and thicker dipole layers between amorphous silica and largely crystalline hafnia", "design": {"dopant": "V", "codopant": null, "share": 50, "cations": 12}, "added_cations_1e14_per_cm2": {"V": 10.88}, "method": "Learned potentials made this structure. NEP89 quenched the two films, and PET-MAD relaxed them, and then, with every mass set to 25 u, melted the middle of the stack at 5000 K, held it at 3200 K for 4.5 ps, cooled it to 1400 K in 9 ps and then to 100 K, and relaxed it. r²SCAN at 500 eV (PAW, Γ point, dipole correction) then relaxed it for up to 12 steps, towards 0.12 eV/Å. Atoms tagged 0 stayed where the potentials put them, and those tagged 2 moved as one body. The undoped stacks' and crystalline oxides' values were calculated beforehand in the DFT code, with the same PAW files. A threshold shift is the vacuum step of a blank, which is the same stack with a layer of HfO₂, less this stack's. Each film's order is measured by the strongest Bragg peak of its outermost 12 cations, which is 1 in a perfect crystal. With only that many atoms, even a glass has a sizeable peak by chance. They are mostly atoms that are held during the melt, so either film can be less ordered nearer the layer. A cell counts only if a chain of bonds to oxygen joins the silica to the hafnia. By our own rule, a bond is within 1.25 times the sum of two covalent radii, or 3.1 Å for Ag, Cd, Hg, Tl, Pb, Bi and Po. This test wasn't applied to the blank's cells, or to those of the check against measurements. The blank's layer has as many cations as this one. What HSE06 adds to the blank is taken from a blank with eight.", "check_against_measurements": "At this dose the method failed its check. With La, Al and Y, mean shifts from the blank were 0.37 V off, where predicting no shift gives 0.29, though the three came out in the measured order. From the stack with no layer, which wasn't the check's zero, they were 0.20 V off. The measured values were interpolated or scaled from other doses, and the other elements and quantities are unchecked at this one. No measured shift was compared for V.", "limits": "There is no silicon channel, gate metal or fixed charge, and the layer was put at the interface by hand. The potentials have no explicit long-range electrostatics. PET-MAD's energies favour large dipoles more than r²SCAN's do, so it probably exaggerates differences between layers. The slab's free faces can set its gap. The melt's height is fixed by an assumed volume for each oxide, which the added thickness mostly repeats.", "zero_of_the_shifts": "The blank only adds HfO₂ to HfO₂, which should shift nothing, yet its vacuum step lies 0.41 ± 0.05 V from that of the stack with no layer, for an unknown cause. So the zero of these shifts is unsure by about that much, and those from the blank were mostly more negative than the measured ones.", "threshold_shift_of_all_cells_V": {"mean": -0.652, "standard_error": 0.079, "cells": 111, "mean_from_the_stack_with_no_layer": -0.259}, "r2SCAN": {"vacuum_step_hafnia_less_silica_eV": -1.173, "slab_gap_eV": 1.88, "highest_filled_state_shares": {"O": 0.95, "Si": 0.0, "Hf": 0.05, "V": 0.0}, "lowest_empty_state_shares": {"O": 0.21, "Si": 0.0, "Hf": 0.01, "V": 0.78}, "threshold_shift_V": 0.125, "largest_force_left_eV_per_angstrom": 0.104, "dopants": {"V": {"effective_coordination_number": 3.66, "oxygen_bond_angstrom": 1.715, "share_of_its_oxygens_on_Si": 0.17, "share_of_its_oxygens_on_Hf": 0.22}}, "strongest_Bragg_peak_of_the_outermost": {"Hf": 1.0, "Si": 0.77}, "fewest_bonds_to_cut_to_part_the_films": 5, "Si_O_Si_bridges": 45, "oxygens_on_one_Si": 6, "O_O_bonds": 0}, "structure_from_the_learned_potentials": {"cell_angstrom": [10.5, 10.5, 32.0], "elements": "O O Si O O Si O O O O Si Si O Si O O Si Si Si O Si O O O Si Si O O O O Si Si O O O O Si O O O O O Si O Si Si O Si O O O O Si O O O O O O O O Si O Si Si Si O O Si O O O O O Hf O O O O O O Hf Hf Hf Hf O Hf Hf O O O O O O O Hf O Hf O O O O O O Hf O Hf Hf O O Hf O Hf O O O O O Hf Hf Hf O O Hf O O O Hf O O O Hf Hf O O Hf O O O O Hf Hf O O O O O O V O V V O O V O O O O V O V O V O O O O O V O O O V O V O O O O O O V O O V", "tags": "100111001101111001110010100101000110100000010100001100010110011111110101211221212111122111112222212112211222112221221111111122221112212212112222111111111111111111111111111111111111111111", "positions_angstrom": [[8.861, 7.249, 11.326], [4.109, 6.675, 7.554], [1.584, 4.051, 8.077], [9.094, 9.701, 12.25], [6.835, 5.697, 11.323], [1.537, 4.282, 11.232], [2.352, 7.379, 5.801], [8.678, 5.124, 7.694], [3.772, 1.912, 10.194], [8.714, 3.637, 9.796], [1.629, 8.667, 6.522], [7.411, 7.022, 11.984], [0.446, 8.029, 12.712], [1.634, 8.903, 9.679], [6.791, 0.423, 11.92], [1.655, 8.47, 8.148], [7.398, 9.168, 8.61], [1.689, 8.768, 13.406], [8.244, 0.151, 11.265], [2.734, 3.511, 11.967], [3.836, 0.393, 6.379], [2.869, 3.189, 7.609], [2.876, 7.648, 13.132], [0.127, 3.354, 7.913], [2.877, 6.844, 11.681], [7.943, 5.652, 6.33], [7.91, 9.407, 5.51], [0.125, 8.873, 10.234], [6.96, 10.434, 7.69], [2.568, 7.915, 10.524], [5.672, 6.67, 7.974], [6.789, 10.482, 6.069], [5.194, 10.15, 5.829], [2.247, 10.384, 9.761], [0.336, 7.751, 17.012], [5.534, 3.272, 6.736], [9.891, 8.448, 11.602], [0.074, 8.82, 6.034], [6.182, 8.06, 8.67], [6.534, 6.389, 6.643], [7.602, 4.289, 5.458], [2.514, 9.981, 6.127], [3.943, 3.288, 6.38], [4.796, 10.017, 10.446], [9.007, 8.393, 6.236], [5.68, 9.718, 11.792], [3.984, 0.674, 7.985], [2.973, 6.073, 6.548], [8.116, 2.613, 7.361], [3.692, 1.853, 5.625], [0.142, 3.567, 11.573], [1.779, 4.324, 9.646], [9.042, 3.619, 8.209], [3.614, 4.779, 5.726], [7.008, 1.477, 5.425], [4.258, 6.137, 11.165], [8.846, 6.849, 5.683], [1.651, 5.792, 11.77], [8.289, 3.1, 12.535], [8.65, 8.45, 7.834], [5.913, 5.393, 8.942], [3.745, 0.449, 9.578], [9.172, 1.387, 10.862], [9.193, 2.976, 11.196], [4.069, 2.738, 11.532], [5.504, 5.245, 10.564], [7.883, 5.396, 18.849], [5.248, 3.732, 11.052], [7.038, 2.917, 6.195], [7.918, 9.749, 9.972], [1.665, 5.462, 7.299], [7.606, 6.675, 13.573], [0.42, 6.043, 26.569], [5.198, 7.231, 14.563], [2.555, 4.374, 22.387], [8.06, 7.784, 24.56], [5.34, 0.789, 24.755], [9.001, 3.744, 15.065], [8.105, 2.533, 26.514], [1.389, 5.984, 22.766], [0.415, 2.543, 26.574], [5.195, 9.53, 21.206], [2.558, 7.814, 22.49], [10.387, 6.083, 21.329], [5.244, 6.162, 21.194], [0.413, 9.546, 26.575], [6.812, 4.284, 26.142], [7.792, 7.821, 22.444], [9.197, 9.51, 22.906], [6.317, 9.614, 15.466], [2.205, 10.176, 12.74], [2.792, 6.904, 18.633], [8.06, 4.282, 24.556], [8.105, 9.529, 26.52], [5.34, 4.289, 24.752], [1.562, 7.794, 26.146], [0.09, 0.791, 24.758], [2.565, 0.825, 22.394], [2.81, 7.8, 24.559], [3.953, 2.688, 22.724], [6.858, 2.125, 14.85], [8.06, 0.781, 24.562], [5.34, 7.792, 24.754], [9.207, 2.516, 22.904], [5.295, 2.359, 21.136], [0.088, 7.794, 24.759], [4.224, 2.54, 25.041], [6.811, 7.784, 26.144], [9.15, 4.274, 21.048], [3.942, 0.74, 20.989], [1.56, 0.794, 26.149], [8.11, 6.028, 26.515], [9.476, 2.538, 25.043], [3.744, 10.429, 15.225], [5.664, 2.537, 26.569], [2.856, 9.545, 26.519], [6.1, 4.28, 21.008], [0.312, 6.239, 19.184], [7.694, 4.276, 22.456], [10.478, 9.51, 21.248], [10.338, 2.566, 21.155], [0.227, 0.448, 17.05], [4.558, 2.823, 19.238], [7.825, 0.751, 22.442], [2.811, 4.292, 24.556], [2.861, 6.044, 26.51], [2.858, 2.547, 26.517], [9.478, 6.038, 25.042], [1.24, 0.71, 20.57], [9.19, 7.796, 20.953], [6.665, 6.075, 22.676], [9.474, 9.541, 25.046], [6.809, 0.784, 26.146], [6.657, 9.546, 22.698], [5.667, 6.038, 26.566], [4.228, 6.041, 25.037], [9.146, 6.064, 22.935], [0.09, 4.289, 24.758], [3.977, 5.972, 22.885], [1.432, 9.656, 22.665], [1.565, 4.291, 26.144], [4.223, 9.541, 25.044], [5.662, 9.537, 26.572], [2.811, 0.798, 24.562], [3.949, 9.558, 22.91], [1.145, 7.765, 21.081], [1.143, 4.415, 20.728], [6.421, 8.269, 11.708], [0.885, 0.889, 18.649], [1.135, 9.29, 14.846], [8.473, 2.519, 14.23], [5.91, 3.099, 16.032], [6.437, 7.828, 20.875], [9.613, 1.166, 14.474], [10.251, 7.82, 18.456], [2.164, 1.815, 14.382], [3.934, 7.806, 21.058], [3.45, 5.078, 20.549], [1.412, 2.566, 22.461], [7.252, 6.645, 18.146], [8.451, 7.899, 18.28], [2.102, 5.372, 19.313], [4.611, 9.287, 19.06], [10.27, 10.308, 15.455], [5.914, 4.597, 14.77], [0.203, 9.427, 19.108], [4.219, 3.784, 16.651], [6.454, 0.728, 20.824], [6.7, 2.474, 22.662], [4.937, 9.107, 14.955], [9.26, 0.779, 21.018], [9.039, 9.363, 15.658], [4.36, 1.741, 12.783], [6.477, 6.185, 14.818], [4.268, 8.232, 16.637], [3.181, 0.782, 13.763], [0.002, 2.242, 18.981], [4.874, 9.599, 13.185], [5.113, 1.595, 16.968], [2.429, 1.413, 18.099], [5.513, 6.701, 18.737], [7.155, 6.411, 16.389], [4.227, 7.885, 18.264], [2.24, 4.229, 18.228], [6.927, 3.564, 17.116], [3.906, 2.485, 17.744]]}, "structure_after_r2SCAN": {"cell_angstrom": [10.5, 10.5, 32.0], "elements": "O O Si O O Si O O O O Si Si O Si O O Si Si Si O Si O O O Si Si O O O O Si Si O O O O Si O O O O O Si O Si Si O Si O O O O Si O O O O O O O O Si O Si Si Si O O Si O O O O O Hf O O O O O O Hf Hf Hf Hf O Hf Hf O O O O O O O Hf O Hf O O O O O O Hf O Hf Hf O O Hf O Hf O O O O O Hf Hf Hf O O Hf O O O Hf O O O Hf Hf O O Hf O O O O Hf Hf O O O O O O V O V V O O V O O O O V O V O V O O O O O V O O O V O V O O O O O O V O O V", "tags": "100111001101111001110010100101000110100000010100001100010110011111110101211221212111122111112222212112211222112221221111111122221112212212112222111111111111111111111111111111111111111111", "positions_angstrom": [[9.02, 7.313, 11.43], [4.109, 6.675, 7.554], [1.584, 4.051, 8.077], [9.158, 9.796, 12.257], [6.958, 5.786, 11.293], [1.639, 4.321, 11.221], [2.352, 7.379, 5.801], [8.678, 5.124, 7.694], [3.912, 1.926, 10.198], [8.755, 3.673, 9.805], [1.629, 8.667, 6.522], [7.531, 7.093, 11.996], [0.591, 8.242, 12.817], [1.702, 8.922, 9.676], [6.869, 0.493, 11.861], [1.655, 8.47, 8.148], [7.398, 9.168, 8.61], [1.919, 8.918, 13.418], [8.317, 0.191, 11.215], [2.851, 3.543, 11.927], [3.836, 0.393, 6.379], [2.869, 3.189, 7.609], [3.018, 7.724, 13.103], [0.127, 3.354, 7.913], [2.977, 6.889, 11.681], [7.943, 5.652, 6.33], [7.91, 9.407, 5.51], [0.22, 8.93, 10.293], [6.96, 10.434, 7.69], [2.647, 7.915, 10.488], [5.672, 6.67, 7.974], [6.789, 10.482, 6.069], [5.194, 10.15, 5.829], [2.324, 10.398, 9.782], [0.99, 8.391, 17.265], [5.534, 3.272, 6.736], [10.016, 8.55, 11.687], [0.074, 8.82, 6.034], [6.182, 8.06, 8.67], [6.534, 6.389, 6.643], [7.602, 4.289, 5.458], [2.514, 9.981, 6.127], [3.943, 3.288, 6.38], [4.867, 10.022, 10.454], [9.007, 8.393, 6.236], [5.777, 9.771, 11.791], [3.984, 0.674, 7.985], [2.973, 6.073, 6.548], [8.116, 2.613, 7.361], [3.692, 1.853, 5.625], [0.259, 3.567, 11.546], [1.832, 4.365, 9.633], [9.042, 3.619, 8.209], [3.614, 4.779, 5.726], [7.008, 1.477, 5.425], [4.362, 6.178, 11.19], [8.846, 6.849, 5.683], [1.754, 5.826, 11.788], [8.463, 3.107, 12.541], [8.65, 8.45, 7.834], [5.913, 5.393, 8.942], [3.818, 0.461, 9.586], [9.256, 1.411, 10.784], [9.307, 2.988, 11.163], [4.202, 2.79, 11.511], [5.606, 5.3, 10.578], [8.394, 5.795, 18.855], [5.386, 3.786, 11.068], [7.038, 2.917, 6.195], [7.978, 9.746, 9.955], [1.665, 5.462, 7.299], [7.713, 6.79, 13.592], [0.918, 6.725, 26.756], [5.392, 7.474, 14.776], [3.072, 5.033, 22.585], [8.559, 8.466, 24.748], [5.838, 1.471, 24.943], [9.394, 4.025, 14.92], [8.603, 3.215, 26.702], [1.906, 6.652, 22.932], [0.913, 3.225, 26.762], [5.718, 10.195, 21.404], [3.07, 8.489, 22.674], [10.91, 6.748, 21.514], [5.773, 6.817, 21.423], [0.911, 10.228, 26.763], [7.311, 4.966, 26.329], [8.309, 8.489, 22.631], [9.704, 10.18, 23.084], [6.798, 9.873, 15.226], [2.486, 10.292, 12.733], [3.39, 7.522, 18.844], [8.559, 4.964, 24.744], [8.603, 10.212, 26.708], [5.838, 4.971, 24.939], [2.061, 8.476, 26.334], [0.588, 1.473, 24.946], [3.073, 1.48, 22.575], [3.309, 8.482, 24.747], [4.459, 3.365, 22.914], [7.296, 2.343, 15.004], [8.559, 1.463, 24.75], [5.838, 8.474, 24.941], [9.727, 3.203, 23.069], [5.815, 3.036, 21.342], [0.586, 8.476, 24.947], [4.723, 3.222, 25.229], [7.309, 8.467, 26.332], [9.677, 4.947, 21.211], [4.458, 1.408, 21.179], [2.059, 1.476, 26.337], [8.608, 6.71, 26.703], [9.974, 3.22, 25.231], [4.191, 10.779, 15.282], [6.162, 3.219, 26.756], [3.354, 10.227, 26.707], [6.655, 4.95, 21.19], [0.863, 6.886, 19.377], [8.226, 4.944, 22.642], [10.987, 10.178, 21.448], [10.855, 3.217, 21.317], [0.855, 0.947, 17.123], [5.14, 3.392, 19.398], [8.331, 1.426, 22.63], [3.31, 4.974, 24.743], [3.359, 6.726, 26.698], [3.356, 3.229, 26.705], [9.976, 6.72, 25.23], [1.745, 1.331, 20.766], [9.701, 8.452, 21.113], [7.184, 6.738, 22.89], [9.972, 10.223, 25.234], [7.308, 1.466, 26.334], [7.168, 10.221, 22.896], [6.166, 6.72, 26.753], [4.726, 6.723, 25.225], [9.664, 6.74, 23.11], [0.588, 4.971, 24.945], [4.487, 6.639, 23.081], [1.934, 10.319, 22.873], [2.064, 4.974, 26.332], [4.722, 10.223, 25.232], [6.161, 10.219, 26.76], [3.309, 1.48, 24.75], [4.452, 10.227, 23.089], [1.665, 8.45, 21.25], [1.67, 5.068, 20.9], [6.532, 8.328, 11.714], [1.365, 1.397, 18.798], [1.511, 9.526, 14.881], [8.852, 2.714, 14.248], [6.385, 3.319, 16.193], [6.948, 8.491, 21.097], [10.037, 1.418, 14.547], [10.778, 8.427, 18.652], [2.35, 1.913, 14.401], [4.453, 8.458, 21.252], [4.01, 5.672, 20.759], [1.921, 3.224, 22.618], [7.787, 7.069, 18.184], [9.006, 8.303, 18.325], [2.667, 5.99, 19.523], [5.178, 9.895, 19.251], [10.795, 10.683, 15.614], [6.195, 4.832, 14.959], [0.627, 10.099, 19.288], [4.639, 3.92, 16.775], [6.967, 1.406, 21.025], [7.214, 3.15, 22.865], [5.328, 9.394, 15.012], [9.764, 1.452, 21.2], [9.554, 9.819, 16.012], [4.548, 1.851, 12.791], [6.7, 6.432, 14.958], [4.897, 8.788, 16.842], [3.418, 0.909, 13.811], [0.517, 2.768, 19.1], [5.021, 9.672, 13.22], [5.77, 1.86, 17.281], [2.996, 1.813, 18.356], [6.139, 7.299, 18.935], [7.52, 6.785, 16.442], [4.833, 8.47, 18.473], [2.782, 4.873, 18.425], [7.426, 3.932, 17.179], [4.506, 2.745, 17.996]]}, "notes_on_the_results": {"note": "This is one small cell. Its step scatters from cell to cell by 0.6 to 1.2 V, depending on the layer, so only the mean of many is a prediction. A state's shares are as the DFT code divides it among the atoms, and another division would give other shares. In 27 of the 111 cells in the mean, cutting 3 bonds or fewer would part the two films. The other 84 have a mean shift of −0.61 ± 0.08 V."}, "run_times": ["melt and quench of 2 cells with the learned potential PET-MAD, 64 runs (186 atoms): 2,496 to 8,073 s each on 4 vCPUs (AMD EPYC, Intel Xeon).", "r²SCAN relaxation, 127 runs (186 atoms): 136 to 1,476 s each on 16 vCPUs (AMD EPYC, Intel Xeon).", "HSE06 single point, 4 runs (186 atoms): 783 to 1,793 s each on 16 vCPUs (AMD EPYC, Intel Xeon)."]}